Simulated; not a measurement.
{"formula": "LiAcOTe", "space_group": "P4/nmm", "property": "band gap", "method": {"name": "HSE06, without phonons or spin–orbit coupling, but for the values that name the coupling", "program": "dft", "known_error": "In our tests on 150 semiconductors to which it gave 1 to 4 eV, HSE06 missed the measured gap by 0.3 eV on average, and was up to about 1 eV too narrow in ionic ones."}, "notes": ["The change that spin–orbit coupling makes to the gap is from HSE06 made self-consistent with it.", "In our tests on 16 gaps under 4 eV, HSE06 with the coupling was 0.2 eV narrower than measured on average, and it can be 1 eV narrower in an ionic crystal."], "values": {"band_gap_eV": 3.11, "gap_type": "direct", "valence_top_at": "Γ", "conduction_bottom_at": "Γ", "least_direct_gap_eV": 3.11, "band_gap_with_spin_orbit_eV": 2.78, "least_direct_gap_with_spin_orbit_eV": 2.78}, "structure": {"origin_choice": 2, "cell": {"a": 4.345, "c": 9.855}, "sites": [["Li", "2a", 0.75, 0.25, 0], ["Ac", "2c", 0.25, 0.25, 0.3757], ["O", "2b", 0.75, 0.25, 0.5], ["Te", "2c", 0.25, 0.25, 0.8257]], "relaxed_in": "r²SCAN", "starting_structure": "a calculated one from the Alexandria database"}, "ground_state": {"method": "r²SCAN", "program": "dft", "energy_above_hull_meV_per_atom": 0, "band_gap_eV": 2.86, "band_gap_with_spin_orbit_eV": 2.56, "magnetic_order": "none"}, "run_times": {"this_property": ["HSE06 single point with band energies (8 atoms, 64 k-points, bands at 1 k-point): 12 s on 16 vCPUs (AMD EPYC).", "HSE06 single point (8 atoms, 18 k-points): 5 s on 16 vCPUs (AMD EPYC).", "HSE06+SOC single point (8 atoms, 18 k-points): 1.8 min on 16 vCPUs (AMD EPYC).", "Together these used 34 vCPU-minutes."]}}